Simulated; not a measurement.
{"formula": "K3CuO2", "space_group": "P4_12_12", "property": "spin–orbit splittings at the band edges", "method": {"name": "r²SCAN with spin–orbit coupling", "program": "dft", "known_error": "In our tests on 11 semiconductors with no atom heavier than tellurium, r²SCAN's split-off energies were typically 5% under the measured ones (in Carrier and Wei, arXiv:cond-mat/0403409), while its gaps are usually too narrow, and its spin splittings have had only one test against measurement (Sakano et al., arXiv:1205.3005)."}, "notes": ["The bands, and so the gap, were made self-consistent with spin–orbit coupling, with no atom moved.", "The remaining notes are on the crystal's structure and ground state.", "r²SCAN puts Cu's and Ag's filled d levels too high, so such a compound's gap is typically 0.8 to 1.5 eV too narrow, and can close."], "values": {"r²SCAN_gap_without_the_coupling_eV": 2.01, "r²SCAN_gap_with_the_coupling_eV": 1.99, "valence_top_at": "Γ", "conduction_bottom_at": "Γ", "valence_spin_splitting_meV": 0, "valence_spin_splitting_coefficient_α_eV_Å": "under 0.05", "conduction_spin_splitting_meV": 0, "conduction_spin_splitting_coefficient_α_eV_Å": "under 0.05"}, "structure": {"cell": {"a": 8.563, "c": 13.178}, "sites": [["K", "4a", 0.0251, 0.0251, 0], ["K", "4a", 0.4419, 0.4419, 0], ["K", "8b", 0.0351, 0.4355, 0.0007], ["K", "8b", 0.1464, 0.7342, 0.8562], ["Cu", "8b", 0.2346, 0.236, 0.1668], ["O", "8b", 0.0251, 0.2365, 0.1674], ["O", "8b", 0.0564, 0.7323, 0.0787]], "relaxed_in": "r²SCAN", "starting_structure": "a calculated one from the Materials Project"}, "ground_state": {"method": "r²SCAN", "program": "dft", "energy_above_hull_meV_per_atom": 0, "magnetic_order": "none"}, "notes_on_the_results": {"notes": ["Without the coupling, neither edge is a threefold level that lies clear of the other bands, so no split-off energy is given.", "Spins at the valence edge: the band's two branches lie within 1 meV of each other. Near Γ they have no splitting that is linear in k, or one with a coefficient under 0.05 eV Å.", "Spins at the conduction edge: the band's two branches lie within 1 meV of each other. Near Γ they have no splitting that is linear in k, or one with a coefficient under 0.05 eV Å."]}, "run_times": {"this_property": ["r²SCAN+SOC single point with band energies (48 atoms, 18 k-points, with a search for the band edges over many further k-points): 6.2 min on 16 vCPUs (AMD EPYC)."]}}